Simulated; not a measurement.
{"series": "GaN with 8 X on cation sites and 4 Ta on cation sites, in a cell of 48 formula units, stress-free", "what_changes": "the element X", "about": "These values are gathered from the members' own records, and the series may have further members that aren't given here. A pair of members is compared in the methods that have both. The methods disagree on it if two put it in opposite orders, each by more than any stated margin, and it's otherwise too close to tell if one is within that margin. Signs are counted likewise. A percentage is null where the mean size is within the margin. Agreement between methods doesn't show that they're right.", "quantities": [{"quantity": "the rock salt phase's energy over the wurtzite phase's, in meV per formula unit", "methods_and_checks": ["DFT, from structures that the learned potential PET-MAD proposed. Each semilocal functional has its own relaxations, and any other method is a single point on those of r²SCAN+rVV10. Rock salt's cations are always quasi-random. The nearest checks against measurements follow, for r²SCAN+rVV10. The dopant's share past which rock salt is lower than wurtzite, against where it first appears in films: 33% off on 4 values (mark 25%). This missed our marks. It's 49% against 35 to 40% in AlScN, 37% against 58% in ZnMgO, and 19% against 30% in AlCrN."], "members": [{"member": "Mg", "r²SCAN+rVV10": 540.6, "r²SCAN": 594.8, "PBEsol": 510.6, "LDA": 514.1, "HSE06": 596.6}, {"member": "Ca", "r²SCAN+rVV10": 455.3, "r²SCAN": 494.8, "PBEsol": 428.6, "LDA": 431.0, "HSE06": 509.3}, {"member": "Zn", "r²SCAN+rVV10": 678.1, "r²SCAN": 733.3, "PBEsol": 653.4, "LDA": 667.5, "HSE06": 733.2}], "agreement": {"margin": 2.0, "all methods": {"on_each_member's_sign": {"agree": 3, "disagree": 0}, "on_each_pair's_order": {"agree": 3, "disagree": 0}}, "r²SCAN against r²SCAN+rVV10": {"on_each_member's_sign": {"agree": 3, "disagree": 0}, "on_each_pair's_order": {"agree": 3, "disagree": 0}, "mean_difference": 49.6, "mean_absolute_difference_as_percent_of_the_mean_size": 8.9, "mean_absolute_difference_in_changes_between_members_as_percent_of_their_mean_size": 7.0}, "PBEsol against r²SCAN+rVV10": {"on_each_member's_sign": {"agree": 3, "disagree": 0}, "on_each_pair's_order": {"agree": 3, "disagree": 0}, "mean_difference": -27.1, "mean_absolute_difference_as_percent_of_the_mean_size": 4.9, "mean_absolute_difference_in_changes_between_members_as_percent_of_their_mean_size": 2.4}, "LDA against r²SCAN+rVV10": {"on_each_member's_sign": {"agree": 3, "disagree": 0}, "on_each_pair's_order": {"agree": 3, "disagree": 0}, "mean_difference": -20.5, "mean_absolute_difference_as_percent_of_the_mean_size": 3.7, "mean_absolute_difference_in_changes_between_members_as_percent_of_their_mean_size": 7.1}, "HSE06 against r²SCAN+rVV10": {"on_each_member's_sign": {"agree": 3, "disagree": 0}, "on_each_pair's_order": {"agree": 3, "disagree": 0}, "mean_difference": 55.0, "mean_absolute_difference_as_percent_of_the_mean_size": 9.9, "mean_absolute_difference_in_changes_between_members_as_percent_of_their_mean_size": 0.9}}}, {"quantity": "the wurtzite phase's gap, in eV", "methods_and_checks": ["DFT, from structures that the learned potential PET-MAD proposed. Each semilocal functional has its own relaxations, and any other method is a single point on those of r²SCAN+rVV10. The gap counts a defect's level. The nearest checks against measurements follow. The HSE06 gap, against AlScN, AlBN, AlYN and ZnMgO films: 12% off on 13 values (mark 10%); the changes are 39% off; 7 of 8 go the right way. This missed our marks."], "members": [{"member": "Mg", "r²SCAN+rVV10": 2.19, "r²SCAN": 2.19, "PBEsol": 1.71, "LDA": 1.83, "HSE06": 3.03}, {"member": "Ca", "r²SCAN+rVV10": 1.68, "r²SCAN": 1.69, "PBEsol": 1.28, "LDA": 1.43, "HSE06": 2.55}, {"member": "Zn", "r²SCAN+rVV10": 1.67, "r²SCAN": 1.68, "PBEsol": 1.26, "LDA": 1.4, "HSE06": 2.59}], "agreement": {"margin": 0.03, "all methods": {"on_each_member's_sign": {"agree": 3, "disagree": 0}, "on_each_pair's_order": {"agree": 2, "disagree": 0, "too_close_to_tell": 1}}, "r²SCAN against r²SCAN+rVV10": {"on_each_member's_sign": {"agree": 3, "disagree": 0}, "on_each_pair's_order": {"agree": 2, "disagree": 0, "too_close_to_tell": 1}, "mean_difference": 0.00667, "mean_absolute_difference_as_percent_of_the_mean_size": 0.4, "mean_absolute_difference_in_changes_between_members_as_percent_of_their_mean_size": 1.9}, "PBEsol against r²SCAN+rVV10": {"on_each_member's_sign": {"agree": 3, "disagree": 0}, "on_each_pair's_order": {"agree": 2, "disagree": 0, "too_close_to_tell": 1}, "mean_difference": -0.43, "mean_absolute_difference_as_percent_of_the_mean_size": 23.3, "mean_absolute_difference_in_changes_between_members_as_percent_of_their_mean_size": 15.4}, "LDA against r²SCAN+rVV10": {"on_each_member's_sign": {"agree": 3, "disagree": 0}, "on_each_pair's_order": {"agree": 2, "disagree": 0, "too_close_to_tell": 1}, "mean_difference": -0.293, "mean_absolute_difference_as_percent_of_the_mean_size": 15.9, "mean_absolute_difference_in_changes_between_members_as_percent_of_their_mean_size": 21.2}, "HSE06 against r²SCAN+rVV10": {"on_each_member's_sign": {"agree": 3, "disagree": 0}, "on_each_pair's_order": {"agree": 2, "disagree": 0, "too_close_to_tell": 1}, "mean_difference": 0.877, "mean_absolute_difference_as_percent_of_the_mean_size": 47.5, "mean_absolute_difference_in_changes_between_members_as_percent_of_their_mean_size": 15.4}}}, {"quantity": "the barrier to uniform reversal by the layered hexagonal structure, in meV per formula unit", "methods_and_checks": ["DFT, from structures that the learned potential PET-MAD proposed. Each semilocal functional has its own relaxations, and any other method is a single point on those of r²SCAN+rVV10. A barrier is its top over the starting state, so it leaves out the larger climb from any lower structure on the way. Barriers have no measured values. The nearest checks against measurements follow, for r²SCAN+rVV10. The steepest slope of a uniform reversal's energy against its polarisation, in stress-free cells, against alloy films' coercive fields: 4.0 times as large on 9 values (mark 50%). This missed our marks. In clamped AlScN it's 6 times. Films switch by nuclei and moving walls. That slope's relative changes, against those of coercive fields: the changes are 39% off; 12 of 14 go the right way. This met our marks."], "members": [{"member": "Mg", "r²SCAN+rVV10": 318.7, "r²SCAN": 329.5, "PBEsol": 300.5, "LDA": 306.8, "HSE06": 326.1}, {"member": "Ca", "r²SCAN+rVV10": 321.7, "r²SCAN": 332.4, "PBEsol": 295.7, "LDA": 299.3, "HSE06": 333.4}, {"member": "Zn", "r²SCAN+rVV10": 372.1, "r²SCAN": 380.4, "PBEsol": 352.2, "LDA": 364.0, "HSE06": 375.1}], "agreement": {"margin": 2.0, "all methods": {"on_each_member's_sign": {"agree": 3, "disagree": 0}, "on_each_pair's_order": {"agree": 2, "disagree": 1}}, "r²SCAN against r²SCAN+rVV10": {"on_each_member's_sign": {"agree": 3, "disagree": 0}, "on_each_pair's_order": {"agree": 3, "disagree": 0}, "mean_difference": 9.93, "mean_absolute_difference_as_percent_of_the_mean_size": 2.9, "mean_absolute_difference_in_changes_between_members_as_percent_of_their_mean_size": 4.7}, "PBEsol against r²SCAN+rVV10": {"on_each_member's_sign": {"agree": 3, "disagree": 0}, "on_each_pair's_order": {"agree": 2, "disagree": 1}, "mean_difference": -21.4, "mean_absolute_difference_as_percent_of_the_mean_size": 6.3, "mean_absolute_difference_in_changes_between_members_as_percent_of_their_mean_size": 14.6}, "LDA against r²SCAN+rVV10": {"on_each_member's_sign": {"agree": 3, "disagree": 0}, "on_each_pair's_order": {"agree": 2, "disagree": 1}, "mean_difference": -14.1, "mean_absolute_difference_as_percent_of_the_mean_size": 4.2, "mean_absolute_difference_in_changes_between_members_as_percent_of_their_mean_size": 26.8}, "HSE06 against r²SCAN+rVV10": {"on_each_member's_sign": {"agree": 3, "disagree": 0}, "on_each_pair's_order": {"agree": 3, "disagree": 0}, "mean_difference": 7.37, "mean_absolute_difference_as_percent_of_the_mean_size": 2.2, "mean_absolute_difference_in_changes_between_members_as_percent_of_their_mean_size": 16.3}}}, {"quantity": "the barrier on the lowest free path found, in meV per formula unit", "methods_and_checks": ["DFT, from structures that the learned potential PET-MAD proposed. Each semilocal functional has its own relaxations, and any other method is a single point on those of r²SCAN+rVV10. A barrier is its top over the starting state, so it leaves out the larger climb from any lower structure on the way. On a free path the rows of atoms needn't reverse in step, so its barrier depends on the cell's size. The main method is r²SCAN+rVV10. The other methods have only the saddle that is highest in the main one. Barriers have no measured values. The nearest checks against measurements follow, for r²SCAN+rVV10. The steepest slope of a uniform reversal's energy against its polarisation, in stress-free cells, against alloy films' coercive fields: 4.0 times as large on 9 values (mark 50%). This missed our marks. In clamped AlScN it's 6 times. Films switch by nuclei and moving walls. That slope's relative changes, against those of coercive fields: the changes are 39% off; 12 of 14 go the right way. This met our marks."], "members": [{"member": "Mg", "r²SCAN+rVV10": 105.1, "r²SCAN": 100.1, "PBEsol": 98.9, "LDA": 104.6, "HSE06": 97.2}, {"member": "Ca", "r²SCAN+rVV10": 83.6, "r²SCAN": 79.3, "PBEsol": 78.0, "LDA": 83.5, "HSE06": 78.3}, {"member": "Zn", "r²SCAN+rVV10": 111.1, "r²SCAN": 104.9, "PBEsol": 104.2, "LDA": 111.6, "HSE06": 100.9}], "agreement": {"margin": 2.0, "all methods": {"on_each_member's_sign": {"agree": 3, "disagree": 0}, "on_each_pair's_order": {"agree": 3, "disagree": 0}}, "r²SCAN against r²SCAN+rVV10": {"on_each_member's_sign": {"agree": 3, "disagree": 0}, "on_each_pair's_order": {"agree": 3, "disagree": 0}, "mean_difference": -5.17, "mean_absolute_difference_as_percent_of_the_mean_size": 5.2, "mean_absolute_difference_in_changes_between_members_as_percent_of_their_mean_size": 6.9}, "PBEsol against r²SCAN+rVV10": {"on_each_member's_sign": {"agree": 3, "disagree": 0}, "on_each_pair's_order": {"agree": 3, "disagree": 0}, "mean_difference": -6.23, "mean_absolute_difference_as_percent_of_the_mean_size": 6.2, "mean_absolute_difference_in_changes_between_members_as_percent_of_their_mean_size": 4.7}, "LDA against r²SCAN+rVV10": {"on_each_member's_sign": {"agree": 3, "disagree": 0}, "on_each_pair's_order": {"agree": 3, "disagree": 0}, "mean_difference": -0.0333, "mean_absolute_difference_as_percent_of_the_mean_size": 0.4, "mean_absolute_difference_in_changes_between_members_as_percent_of_their_mean_size": 3.6}, "HSE06 against r²SCAN+rVV10": {"on_each_member's_sign": {"agree": 3, "disagree": 0}, "on_each_pair's_order": {"agree": 3, "disagree": 0}, "mean_difference": -7.8, "mean_absolute_difference_as_percent_of_the_mean_size": 7.8, "mean_absolute_difference_in_changes_between_members_as_percent_of_their_mean_size": 17.8}}}, {"quantity": "the polarisation that reverses by the layered hexagonal structure, in μC/cm²", "methods_and_checks": ["DFT, from structures that the learned potential PET-MAD proposed. Each semilocal functional has its own relaxations, and any other method is a single point on those of r²SCAN+rVV10. The nearest checks against measurements follow, for r²SCAN+rVV10. The polarisation, against the remanent one of AlScN, AlBN, AlYN, AlGdN, GaScN and ZnMgO films: 7% off on 15 values (mark 10%); the changes are 37% off; 6 of 6 go the right way. This met our marks."], "members": [{"member": "Mg", "r²SCAN+rVV10": 129.0, "r²SCAN": 128.5, "PBEsol": 128.6, "LDA": 131.1}, {"member": "Ca", "r²SCAN+rVV10": 122.9, "r²SCAN": 122.5, "PBEsol": 122.7, "LDA": 125.0}, {"member": "Zn", "r²SCAN+rVV10": 131.4, "r²SCAN": 130.8, "PBEsol": 131.2, "LDA": 133.9}], "agreement": {"margin": 0.3, "all methods": {"on_each_member's_sign": {"agree": 3, "disagree": 0}, "on_each_pair's_order": {"agree": 3, "disagree": 0}}, "r²SCAN against r²SCAN+rVV10": {"on_each_member's_sign": {"agree": 3, "disagree": 0}, "on_each_pair's_order": {"agree": 3, "disagree": 0}, "mean_difference": -0.5, "mean_absolute_difference_as_percent_of_the_mean_size": 0.4, "mean_absolute_difference_in_changes_between_members_as_percent_of_their_mean_size": 2.4}, "PBEsol against r²SCAN+rVV10": {"on_each_member's_sign": {"agree": 3, "disagree": 0}, "on_each_pair's_order": {"agree": 3, "disagree": 0}, "mean_difference": -0.267, "mean_absolute_difference_as_percent_of_the_mean_size": 0.2, "mean_absolute_difference_in_changes_between_members_as_percent_of_their_mean_size": 2.4}, "LDA against r²SCAN+rVV10": {"on_each_member's_sign": {"agree": 3, "disagree": 0}, "on_each_pair's_order": {"agree": 3, "disagree": 0}, "mean_difference": 2.23, "mean_absolute_difference_as_percent_of_the_mean_size": 1.7, "mean_absolute_difference_in_changes_between_members_as_percent_of_their_mean_size": 4.7}}}]}